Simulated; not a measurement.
{"formula": "PbNi2ScO6", "space_group": "R3", "property": "magnetic ground state among collinear orders", "method": {"name": "r²SCAN+U (U = 2.4 eV on Ni)", "program": "dft", "known_error": "On oxides and halides with a U in our tests, it told rightly whether a magnet has a net moment or is an antiferromagnet in 158 of 184, missed measured ordered moments by 0.3 μB on average, and gave an order to 10 of 11 that really have none. Its competing phases and elements may have used any of our builds. Put on one zero, their energies agreed within 0.13 meV per atom in nine of ten, but about one magnetic run in fifty ended in another state."}, "notes": ["The moments are spins alone, and a site's is that within a sphere whose radius is about 0.4 of its atom's shortest bond.", "A label such as Ni1 counts that element's sites, in the structure's order.", "The values with spin–orbit coupling rest on a further run, with no atom moved and the spins started along c. All the others leave it out.", "The polarisation is averaged over about 0.1 eV."], "caution": "Some of these results are doubtful; see the notes after them.", "values": {"magnetic_order": "ferromagnetic", "kind_of_order_is_decided_in_this_method": true, "net_moment_μB_per_formula_unit": 3.0, "magnetisation_T": 0.32, "site_moments_μB": {"Ni1": 1.45, "Ni2": 1.46}, "spin_polarisation_at_fermi_level_percent": 100, "whole_band_gap_of_the_insulating_spin_eV": 2.37, "with_spin_orbit": {"sizes_of_spin_moments_μB": {"Ni": 1.46}, "net_spin_moment_μB_per_formula_unit": 3.0}, "without_it_on_the_same_k_points": {"sizes_of_spin_moments_μB": {"Ni": 1.46}, "net_spin_moment_μB_per_formula_unit": 3.0}, "list_of_orders": [{"order": "parallel spins", "energy_meV_per_magnetic_atom": 0}, {"order": "spins opposed in 1/6 of the Ni1–Ni2 pairs at 3.79 Å and 1/6 at 3.84 Å", "energy_meV_per_magnetic_atom": 23}, {"order": "spins opposed in 1/4 of the Ni1–Ni2 pairs at 3.79 Å and 1/4 at 3.84 Å", "energy_meV_per_magnetic_atom": 34}, {"order": "spins opposed in 1/3 of the Ni1–Ni2 pairs at 3.79 Å and 1/3 at 3.84 Å", "energy_meV_per_magnetic_atom": 49}, {"order": "spins opposed in none of the Ni1–Ni2 pairs at 3.79 Å and all at 3.84 Å", "energy_meV_per_magnetic_atom": 89}]}, "structure": {"cell": {"a": 5.246, "c": 13.886}, "sites": [["Pb", "3a", 0, 0, 0], ["Ni", "3a", 0, 0, 0.209], ["Ni", "3a", 0, 0, 0.7119], ["Sc", "3a", 0, 0, 0.5022], ["O", "9b", 0.0445, 0.6929, 0.7828], ["O", "9b", 0.0591, 0.3566, 0.2809]], "relaxed_in": "r²SCAN+U (U = 2.4 eV on Ni)", "starting_structure": "a calculated one from the Alexandria database"}, "ground_state": {"method": "r²SCAN+U", "program": "dft", "energy_above_hull_meV_per_atom": 56}, "notes_on_the_results": {"notes": ["By their coarse meshes of k-points, the list's energies can be several meV off.", "The pairs that O bridges at over 140° are Ni–O–Ni at 3.84 Å (142°).", "This is the lowest state found from 11 collinear starts. The list's distances and energies, per Ni, are from rougher runs with fewer k-points, on the structure relaxed from parallel spins. With the two compared states relaxed and with the full k-points, the best other state (spins opposed in 1/3 of the pairs at 3.79 Å and 1/3 at 3.84 Å) lies 13.1 meV per Ni higher. The gap depends on the magnetic order: on the k-points of the final runs in r²SCAN+U, an order with opposed spins at +13.1 meV per Ni has a gap of about 0.5 eV, where the given order has none. The list leaves out further states, from +72 up.", "The best other state, which lay at +49 meV per Ni in the rougher runs, has relaxed into a structure that differs from the ground state's by a strain of up to 2.6% and shifts of up to 0.07 Å. A start with parallel spins that is relaxed from there reaches no clearly lower form.", "The Ni ions lie on a symmetry axis and, by a rough count from the net moment, may have their d level partly filled, and no run started from a Jahn–Teller distortion that alternates from ion to ion. So r²SCAN+U could have missed a gap that needs such a distortion, or an order of the orbitals or charges.", "The electrons with a U may settle in several states, and this is the lowest that a search found in this cell.", "It is a half-metal, with its gap in the minority spin.", "The crystal comes out as a metal with its U, which suits insulators: a U favours moments, and an order of charges or orbitals that would open a gap can be missed."]}}